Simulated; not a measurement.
{"formula": "BaRh2SnSb", "space_group": "P4/nmm", "property": "magnetic moments under pressure", "method": {"name": "r²SCAN, from cells of slightly less and more volume with the shape and atoms relaxed, at 0 K", "program": "dft", "known_error": "In our tests of r²SCAN on three strongly magnetic metals, the net moment's fall with pressure was within 12% of the measured one in two of them, but three times too small in YFe₂, and in 29 crystals whose d ln m/d ln V was 1 or more, another meta-GGA found no magnetic order in half, and typically differed by a factor of two in the rest."}, "notes": ["The values leave out spin–orbit coupling.", "The remaining notes are on the crystal's structure and ground state.", "The magnetic orders were compared without spin–orbit coupling, which is strong on Rh, and can change which is lowest."], "caution": "Some of these results are doubtful; see the notes after them.", "values": {"log_moment_slope_with_log_volume": 1.91, "hydrostatic_bulk_modulus_GPa": 92.1}, "structure": {"origin_choice": 2, "cell": {"a": 4.607, "c": 10.933}, "sites": [["Ba", "2c", 0.25, 0.25, 0.2474], ["Rh", "2a", 0.75, 0.25, 0], ["Rh", "2c", 0.25, 0.25, 0.6295], ["Sn", "2b", 0.75, 0.25, 0.5], ["Sb", "2c", 0.25, 0.25, 0.8771]], "relaxed_in": "r²SCAN", "starting_structure": "a calculated one from the Open Quantum Materials Database"}, "ground_state": {"method": "r²SCAN", "program": "dft", "energy_above_hull_meV_per_atom": 29, "magnetic_order": "antiferromagnetic", "kind_of_order_is_decided_in_this_method": false}, "notes_on_the_results": {"notes": ["With 2% less and more volume (steps of 0.02 in ln V), and the shape and atoms relaxed, in the same magnetic order, the pressure changes by +1.94 and −1.74 GPa, which is a bulk modulus of 92.1 GPa. Each 1% of volume changes a by 0.32% and c by 0.36%.", "The integral of the spin density's size, which is 0.09 μB per atom, changes by −3.65% when squeezed and by +4.01% when stretched, so d ln m/d ln V is 1.91.", "Its elastic constants didn't settle whether the structure is mechanically stable, and these results are for it with its symmetry kept.", "The remaining notes are on the crystal's structure and ground state.", "The magnetic order is undecided, since the lowest states are too close to rank with confidence. DFT often gives a metal weak moments that the real one lacks, so this one's may not be real."]}, "run_times": {"this_property": ["r²SCAN relaxation in a fixed cell, 5 runs (20 atoms, 256 k-points, spin-polarised): from 36 s (1 step) to 68 s (4 steps) on 16 vCPUs (AMD EPYC), summing to 4.7 min."]}}